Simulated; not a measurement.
{"formula": "CaAs2S4", "space_group": "P1", "property": "electric field gradients and quadrupole couplings", "method": {"name": "r²SCAN+rVV10", "program": "dft", "known_error": "In our tests on 74 crystals, 83 quadrupole couplings of various elements lay typically 10% from the measured ones, and within 25% four times in five, though small ones can be far off."}, "notes": ["The gradients are for atoms at rest. Vzz is the tensor's principal value of largest size. A coupling is the size of eQVzz/h, for the isotope's tabulated quadrupole moment Q (Stone, IAEA, INDC(NDS)-0833, 2021). A site's number counts its element's sites in the structure's order.", "The remaining notes are on the crystal's structure and ground state.", "The gap in r²SCAN+rVV10 is typically 20 to 30% too narrow, by our tests."], "structure": {"cell": {"a": 5.497, "b": 5.642, "c": 5.742, "alpha": 103.72, "beta": 107.04, "gamma": 91.25}, "sites": [["Ca", "1a", 0, 0, 0], ["As", "1a", 0.2275, 0.7159, 0.5678], ["As", "1a", 0.5769, 0.5596, 0.1315], ["S", "1a", 0.1615, 0.0894, 0.5517], ["S", "1a", 0.5259, 0.9359, 0.0791], ["S", "1a", 0.638, 0.6235, 0.5507], ["S", "1a", 0.9973, 0.5243, 0.1238]], "relaxed_in": "r²SCAN+rVV10", "starting_structure": "a calculated one from the Alexandria database"}, "values": {"sites": {"Ca": {"Vzz_1e21_V_per_m2": -1.38, "asymmetry": 0.13, "isotope": "43Ca", "quadrupole_coupling_size_MHz": 1.36, "highest_NQR_line_MHz": 0.292}, "As1": {"Vzz_1e21_V_per_m2": -23.4, "asymmetry": 0.55, "Vzz_axis": "at 32° to its shortest bond (to S)", "isotope": "75As", "quadrupole_coupling_size_MHz": 176, "highest_NQR_line_MHz": 92.2}, "As2": {"Vzz_1e21_V_per_m2": -18.6, "asymmetry": 0.44, "Vzz_axis": "at 52° to its shortest bond (to S)", "isotope": "75As", "quadrupole_coupling_size_MHz": 140, "highest_NQR_line_MHz": 71.9}, "S1": {"Vzz_1e21_V_per_m2": 17.0, "asymmetry": 0.3, "isotope": "33S", "quadrupole_coupling_size_MHz": 28.5, "highest_NQR_line_MHz": 14.5}, "S2": {"Vzz_1e21_V_per_m2": 14.8, "asymmetry": 0.27, "isotope": "33S", "quadrupole_coupling_size_MHz": 24.8, "highest_NQR_line_MHz": 12.6}, "S3": {"Vzz_1e21_V_per_m2": -18.7, "asymmetry": 0.39, "isotope": "33S", "quadrupole_coupling_size_MHz": 31.3, "highest_NQR_line_MHz": 16.0}, "S4": {"Vzz_1e21_V_per_m2": -13.9, "asymmetry": 0.79, "isotope": "33S", "quadrupole_coupling_size_MHz": 23.3, "highest_NQR_line_MHz": 12.8}}}, "ground_state": {"method": "r²SCAN+rVV10", "program": "dft", "energy_above_hull_meV_per_atom": 77, "magnetic_order": "none"}, "notes_on_the_results": {"notes": ["By Löwdin's projections, As1's p orbital along the axis of Vzz holds 1.07 electrons, and the two across it 0.84 each on average; As2's p orbital along the axis of Vzz holds 1.11 electrons, and the two across it 0.81 each on average. These counts move charge from anions to cations, so they compare only between sites with like neighbours, and to about 0.03 electron. In our tests such counts followed large changes of a gradient, but not always those of about 10%."]}, "run_times": {"this_property": ["r²SCAN+rVV10 single point with electric field gradients (7 atoms, 245 k-points): 9 s on 16 vCPUs (AMD EPYC).", "r²SCAN+rVV10 single point (7 atoms, 245 k-points): 12 s on 16 vCPUs (AMD EPYC).", "Together these used 5.6 vCPU-minutes."]}}